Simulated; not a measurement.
{"film": "amorphous In–Ga–Sn oxide (In:Ga:Sn = 4:1:1)", "defect": "one H in an oxygen vacancy", "method": "Plane-wave PAW DFT in our DFT code, at the one k-point (¼, ¼, ¼) and at the film's own fixed lattice. r²SCAN found the structures, with the middle of a smooth cutoff at 330 eV in the searches and then at 540 eV. HSE06, DD-PBE0 and HISS are single points at those structures, at 510 eV. DD-PBE0 has 1/ε∞ = 0.254 of exact exchange, by the film's calculated ε∞, and HISS is a double range-separated hybrid. An even number of electrons was relaxed without spin, and then tested for a lower magnetic state in r²SCAN, but in the hybrids only at saddles with a narrow gap. \"HSE06, relaxed\" is no single point, but has each structure converged again in HSE06. At each charge DFT relaxed starting structures about the site, and for a full shell that stayed there a learned potential proposed more. The lowest form at the site was taken, which needn't be the lowest in the cell. Where hops were searched, it then settled, step by step, into any lower minimum that it reaches with its electrons kept, either over less than 0.2 eV or, if that minimum is no hop away, by a way no higher than its lowest hop. Values are for the settled form unless they say otherwise. Only forms with the H on metal were searched, and a hydroxyl beside trapped electrons may lie lower, as one did by 1.1 eV in r²SCAN in a cell of amorphous SnO₂. Further electrons count as the defect's if a metal within 4.2 Å of the H has a good share of them, so their trap may be a new bond beside it. Some starts at −1 moved metals, an O or the H by 1 to 3 Å to make room for one, and how fast such a form arises is unknown. The learned potential followed up only the first round of those starts, and only where that gave a new or lower form. A formation energy has the Fermi level at the conduction edge, counts O from ½O₂ and H from ½H₂ at rest, and has Kumagai and Oba's correction for a charge's images. A level (q/q′) is the Fermi level at which those charges tie. Levels are counted from the same method's conduction edge in the perfect cell, with its atoms at rest, so a negative one is in the gap and a positive one in the band. A hop moves an O or H by over 1.5 Å to another site, or changes what an H is bonded to. It keeps any trapped electrons at every minimum and saddle on its way, and in r²SCAN has a barrier back of at least 0.15 eV. Its barrier is r²SCAN's highest saddle over the start, with no zero-point energy or correction for images. Where it has several, those within 0.1 eV of that one were tested too, and some lower ones, as where its prefactor is large. Its rate adds the waiting time over any of them that lengthens the wait by a quarter or more in some method. An untested one may still be the slowest. A rate is along that one way, and counts no time in any minimum but the start. A hop's end may fall further. A single hop may be undone, so these aren't the activation energies of diffusion. Rates are from harmonic transition-state theory with quantum modes and no thermal expansion, times Skodje and Truhlar's tunnelling factor for a parabolic barrier. A prefactor is one saddle's rate divided by exp(−barrier/kT), so it includes the zero-point energy, which the barrier leaves out. Every method's rate has r²SCAN's prefactor, in which any other mode within 15 cm⁻¹ of zero counts as 15. A site that has no such form, as one that traps nothing, has no value. A hop is a site's lowest of its sort in r²SCAN, even where the defect would sooner ionise. A site has no value where none of that sort was converged, and may have none where its search suggests a lower one, so those that have one needn't be typical. Nor has it one in a method in which the hop is shallow, with a filled level at its start or a counted saddle over the conduction edge or within 0.3 eV of it. Two sites of a cell that give the same values, as where they lead to one form, count once. Each quantity is over the sites that have it in all the methods shown, and a method that lacks over a fifth of its sites isn't shown. Sites are grouped by the metals about the vacant site, the hydroxyl's O or the hydride, and for a level about the O that was taken out.", "film's_making": "The film is modelled by 6 cubic and periodic cells of 155 atoms, with no surface and no hydrogen of their own. They're fully oxidised (In at +3, Ga at +3, Sn at +4), so no cation dopes them, and they have no carriers. A learned potential cooled each from a melt, at 30 K/ps from 1,900 to 700 K, at no pressure. Its cations began mixed at random, and cells so small can't show whether they would separate. r²SCAN relaxed the cells to zero pressure, though a cube keeps a shear stress, mostly of 1 to 2 GPa, and aged them: it put a vacancy (neutral, and +2) or a proton at each O, or a hydride beside each metal atom, relaxed, undid that and relaxed again, and kept forms that were over 0.04 eV lower with no O–O or metal–metal bond. A wider search can still find lower ones. A sputtered or ALD film isn't made so, and its structure may differ.", "known_errors": {"levels": "A random sample of defects was repeated, across some tens of amorphous oxides of In or Sn with various other cations. At the same structures, 34 r²SCAN levels differed in VASP by 0.03 eV, and 70 formation energies by 0.05 (root mean squares; 2 and 4% of the gap). From each method's conduction edge, 136 levels lay on average 0.53 eV higher in r²SCAN than in the RPA with G₀W₀'s edge, and 0.38 higher in HSE06 (20 and 14% of G₀W₀'s gap). DD-PBE0's and HISS's differed from the RPA's by 2 and 4% of it (root mean squares), though their gaps are 19 and 23% wider. None of those was a one-electron level, or that of a hydroxyl's own search. The following tests are of the same methods in amorphous In–Ga–Zn oxides, and not in this film. At 34 sites r²SCAN's search was repeated with twice the effort and another seed. Of their 60 forms, 49 kept their energy within 0.05 eV. Seven came out lower, by up to 0.4 eV (about 30% of r²SCAN's gap), and four higher, by up to 0.75. Forms in five compositions were relaxed again in cells eight times as large, in r²SCAN at the lower cutoff and with no new search. Some bare vacancies then gave their electrons to the band, and fell by 0.4 to 1.5 eV (30% of r²SCAN's gap or more), so the small cell can hold forms that a film wouldn't. They were all three neutral ones whose filled level lay within 0.3 eV of the conduction edge, three of 13 from there to 0.7, and seven of nine at +1 within 0.6, but none of 13 deeper forms. With electrons kept at the defect, 39 levels moved by 0.05 eV (root mean square; 4% of that gap), and 81 formation energies by 0.06, but 20 others, in which more than five atoms move over 0.5 Å, by 0.18 (15%). Those tests were made before starts that rearrange the film were added at −1. With about twice the starts, that form's energy then stayed within 0.05 eV at 11 of 16 sites, fell at two, by up to 0.7 eV (about half of r²SCAN's gap), and rose at three, by up to 0.5. In cells eight times as large, 20 forms with two electrons trapped beside one H were relaxed again too. Five of the nine whose filled level lay over r²SCAN's conduction edge or within 0.3 eV of it gave them to the band, but none of 11 deeper ones. With their electrons kept, their levels moved by 0.05 eV (root mean square; 3% of r²SCAN's gap).", "hops": "A random sample of defects was repeated, across some tens of amorphous oxides of In or Sn with various other cations. At the same structures, 55 r²SCAN barriers differed in VASP by 0.04 eV (root mean square; 5% of their mean). Against the RPA at the same structures, 227 barriers differed by 14% of their mean in r²SCAN, 8% in HSE06, 7% in DD-PBE0 and 18% in HISS (root mean squares). On average r²SCAN's were 7% lower, and HISS's 7% higher. The following tests are of the same methods in amorphous In–Ga–Zn oxides, and not in this film. At 34 sites r²SCAN's search was repeated with twice the effort and another seed. Of their 50 lowest barriers, 37 stayed within 0.05 eV. The rest moved by a median of 24%, and three several-fold, mostly as the defect began in another form. At the full cutoff and with opposite finite differences, 12 hops' r²SCAN prefactors moved by 0.08 of a decade (root mean square; 20%), but the harmonic approximation itself wasn't tested. Converged again in cells eight times as large, in r²SCAN at the lower cutoff, 61 barriers moved by 0.10 eV (root mean square; 12% of their mean), and most where the defect rearranges the film widely. Nine more had saddles whose filled level lay over r²SCAN's conduction edge or within 0.3 eV of it, and at least four of those ionised. Even with their electrons kept at the defect, the nine fell by 25% on average (17% in HSE06 at those structures), and two by over 75%."}, "lab_check": {"levels": "Nothing that this method gives for defects in this film has been checked against measurements. Against six measured amorphous oxides with Sn or Mg, HSE06's gaps were on average 31% too narrow, and HISS's and DD-PBE0's 12 and 15% off (root mean squares). What follows is of the same method in oxides of In, Ga and Zn alone. We found no measured thermodynamic level or formation energy of this defect in an amorphous film, so those and their trends with composition are unchecked. In crystalline ZnO, r²SCAN makes H on an O site a shallow donor, as is observed. Five of hydrogen's harmonic wavenumbers in crystalline ZnO and In₂O₃ were 5.3% from measured ones in r²SCAN (root mean square, with the stretches' anharmonicity taken out), which just misses our bar of 5%. This defect's two were 8% low and 5% high. HSE06's gap of amorphous InGaZnO₄ is 21% under measured ones, and DD-PBE0's and HISS's are 8 to 9% over.", "hops": "Nothing that this method gives for defects in this film has been checked against measurements. Against six measured amorphous oxides with Sn or Mg, HSE06's gaps were on average 31% too narrow, and HISS's and DD-PBE0's 12 and 15% off (root mean squares). What follows is of the same method in oxides of In, Ga and Zn alone. We found no measured barrier or rate that is known to be this defect's, so these values are unchecked. Models of films' anneals and transistors' drift that were built on like calculations have missed their tests against measurements."}, "density_g/cm³": 6.61, "sites": "12 in 6 cells, each chosen at random, apart from its cell's others", "of_which_are_in_a_lower_form_of_their_cell,_to_which_the_defect_led,_and_needn't_be_typical": 1, "mean_gap_eV": {"r²SCAN": 1.18, "HSE06": 2.16, "DD-PBE0": 2.89, "HISS": 3.12, "HSE06, relaxed": 2.24}, "sites_that_trap_no_further_electrons_in_r²SCAN,_which_alone_searched_them": 0, "other_sites_by_their_stable_charge_at_the_conduction_edge,_before_any_hop": {"r²SCAN": {"+1": 12}, "HSE06": {"+1": 12}, "DD-PBE0": {"+1": 12}, "HISS": {"+1": 12}, "HSE06, relaxed": {"+1": 11}}, "sites_whose_lowest_way_out_found_in_r²SCAN_is_to_ionise,_by_charge": {"+1": 1}, "the level (+1/−1) from the conduction edge, in eV": {"sites": 11, "mean": {"r²SCAN": 1.04, "HSE06": 0.88, "DD-PBE0": 0.56, "HISS": 0.55, "HSE06, relaxed": 0.84}, "standard_deviation": {"r²SCAN": 0.29, "HSE06": 0.29, "DD-PBE0": 0.29, "HISS": 0.3, "HSE06, relaxed": 0.29}, "least": {"r²SCAN": 0.72, "HSE06": 0.51, "DD-PBE0": 0.19, "HISS": 0.05, "HSE06, relaxed": 0.48}, "most": {"r²SCAN": 1.67, "HSE06": 1.45, "DD-PBE0": 1.13, "HISS": 1.08, "HSE06, relaxed": 1.38}, "note": "At 2 of the film's sites the form at charge −1 lies over 1 eV above another trap that its search found, and such sites raise the mean. At 7 of those 11 sites it rests on a form that is shallow in r²SCAN, with a filled level over the conduction edge or within 0.3 eV of it, and half or more of such forms ionised in a larger cell of an In–Ga–Zn oxide."}, "the level (+1/−1) from the conduction edge once each charge has made the most downhill of its lowest few hops, if any, in eV": {"sites": 11, "mean": {"r²SCAN": 1.17, "HSE06": 1.04, "DD-PBE0": 0.72, "HISS": 0.67, "HSE06, relaxed": 0.99}, "standard_deviation": {"r²SCAN": 0.36, "HSE06": 0.38, "DD-PBE0": 0.38, "HISS": 0.4, "HSE06, relaxed": 0.38}, "least": {"r²SCAN": 0.74, "HSE06": 0.51, "DD-PBE0": 0.19, "HISS": 0.05, "HSE06, relaxed": 0.48}, "most": {"r²SCAN": 1.85, "HSE06": 1.74, "DD-PBE0": 1.42, "HISS": 1.37, "HSE06, relaxed": 1.68}, "note": "At 2 of the film's sites the form at charge −1 lies over 1 eV above another trap that its search found, and such sites raise the mean. At 7 of those 11 sites it rests on a form that is shallow in r²SCAN, with a filled level over the conduction edge or within 0.3 eV of it, and half or more of such forms ionised in a larger cell of an In–Ga–Zn oxide."}, "the formation energy at charge +1, in eV": {"sites": 12, "mean": {"r²SCAN": 2.8, "HSE06": 2.72, "DD-PBE0": 3.05, "HISS": 3.33, "HSE06, relaxed": 2.77}, "standard_deviation": {"r²SCAN": 0.39, "HSE06": 0.4, "DD-PBE0": 0.4, "HISS": 0.43, "HSE06, relaxed": 0.4}, "least": {"r²SCAN": 2.21, "HSE06": 2.06, "DD-PBE0": 2.38, "HISS": 2.6, "HSE06, relaxed": 2.08}, "most": {"r²SCAN": 3.44, "HSE06": 3.4, "DD-PBE0": 3.73, "HISS": 4.06, "HSE06, relaxed": 3.42}}, "the formation energy at charge −1, in eV": {"sites": 11, "mean": {"r²SCAN": 4.87, "HSE06": 4.47, "DD-PBE0": 4.17, "HISS": 4.42, "HSE06, relaxed": 4.42}, "standard_deviation": {"r²SCAN": 0.59, "HSE06": 0.56, "DD-PBE0": 0.57, "HISS": 0.58, "HSE06, relaxed": 0.56}, "least": {"r²SCAN": 4.12, "HSE06": 3.64, "DD-PBE0": 3.33, "HISS": 3.45, "HSE06, relaxed": 3.58}, "most": {"r²SCAN": 6.3, "HSE06": 5.76, "DD-PBE0": 5.45, "HISS": 5.58, "HSE06, relaxed": 5.66}, "note": "At 2 of the film's sites the form at charge −1 lies over 1 eV above another trap that its search found, and such sites raise the mean. At 7 of those 11 sites it rests on a form that is shallow in r²SCAN, with a filled level over the conduction edge or within 0.3 eV of it, and half or more of such forms ionised in a larger cell of an In–Ga–Zn oxide."}, "the trapped electrons' Kohn–Sham level, where it's the highest filled one, at charge −1, from the conduction edge, in eV": {"sites": 11, "mean": {"r²SCAN": -0.21, "HSE06": -0.76, "DD-PBE0": -1.45, "HISS": -1.31, "HSE06, relaxed": -0.87}, "standard_deviation": {"r²SCAN": 0.23, "HSE06": 0.28, "DD-PBE0": 0.29, "HISS": 0.33, "HSE06, relaxed": 0.26}, "least": {"r²SCAN": -0.52, "HSE06": -1.14, "DD-PBE0": -1.84, "HISS": -1.75, "HSE06, relaxed": -1.19}, "most": {"r²SCAN": 0.32, "HSE06": -0.13, "DD-PBE0": -0.8, "HISS": -0.58, "HSE06, relaxed": -0.32}, "note": "It leaves out any site whose level is buried in the valence band in one of these methods, and so may be too shallow. At 7 of those 11 sites it rests on a form that is shallow in r²SCAN, with a filled level over the conduction edge or within 0.3 eV of it, and half or more of such forms ionised in a larger cell of an In–Ga–Zn oxide."}, "the energy of filling the same site's vacancy from H₂, from charge 0 to +1, for each H and with electrons at the conduction edge, in eV": {"sites": 10, "mean": {"r²SCAN": -0.71, "HSE06": -0.55, "DD-PBE0": -0.25, "HISS": -0.4, "HSE06, relaxed": -0.5}, "standard_deviation": {"r²SCAN": 0.33, "HSE06": 0.38, "DD-PBE0": 0.39, "HISS": 0.5, "HSE06, relaxed": 0.37}, "least": {"r²SCAN": -1.2, "HSE06": -1.1, "DD-PBE0": -0.82, "HISS": -1.13, "HSE06, relaxed": -1.03}, "most": {"r²SCAN": -0.09, "HSE06": 0.14, "DD-PBE0": 0.46, "HISS": 0.43, "HSE06, relaxed": 0.18}}, "the energy of filling the same site's vacancy from H₂, from charge +2 to +1, for each H and with electrons at the conduction edge, in eV": {"sites": 10, "mean": {"r²SCAN": -0.05, "HSE06": -0.17, "DD-PBE0": -0.5, "HISS": -0.66, "HSE06, relaxed": -0.2}, "standard_deviation": {"r²SCAN": 0.42, "HSE06": 0.42, "DD-PBE0": 0.43, "HISS": 0.51, "HSE06, relaxed": 0.43}, "least": {"r²SCAN": -0.71, "HSE06": -0.84, "DD-PBE0": -1.18, "HISS": -1.43, "HSE06, relaxed": -0.84}, "most": {"r²SCAN": 0.51, "HSE06": 0.44, "DD-PBE0": 0.12, "HISS": 0.09, "HSE06, relaxed": 0.42}}, "the barrier of the lowest hop found at charge +1 (from H on metal to a hydroxyl), in eV": {"sites": 11, "mean": {"r²SCAN": 1.06, "HSE06": 1.09, "DD-PBE0": 1.1, "HISS": 1.29, "HSE06, relaxed": 1.08}, "standard_deviation": {"r²SCAN": 0.23, "HSE06": 0.24, "DD-PBE0": 0.24, "HISS": 0.3, "HSE06, relaxed": 0.24}, "least": {"r²SCAN": 0.79, "HSE06": 0.78, "DD-PBE0": 0.8, "HISS": 0.89, "HSE06, relaxed": 0.76}, "most": {"r²SCAN": 1.54, "HSE06": 1.5, "DD-PBE0": 1.52, "HISS": 1.96, "HSE06, relaxed": 1.5}, "note": "In r²SCAN the defect would probably ionise first at 1 of them."}, "log10 of the rate per second of the lowest hop found at charge +1 (from H on metal to a hydroxyl), at 100 °C": {"sites": 11, "mean": {"r²SCAN": -0.1, "HSE06": -0.5, "DD-PBE0": -0.7, "HISS": -3.2, "HSE06, relaxed": -0.4}, "standard_deviation": {"r²SCAN": 3.5, "HSE06": 3.2, "DD-PBE0": 3.2, "HISS": 3.6, "HSE06, relaxed": 3.2}}, "log10 of the rate per second of the lowest hop found at charge +1 (from H on metal to a hydroxyl), at 250 °C": {"sites": 11, "mean": {"r²SCAN": 3.6, "HSE06": 3.4, "DD-PBE0": 3.2, "HISS": 1.5, "HSE06, relaxed": 3.4}, "standard_deviation": {"r²SCAN": 2.5, "HSE06": 2.3, "DD-PBE0": 2.3, "HISS": 2.5, "HSE06, relaxed": 2.3}}, "log10 of the rate per second of the lowest hop found at charge +1 (from H on metal to a hydroxyl), at 400 °C": {"sites": 11, "mean": {"r²SCAN": 5.8, "HSE06": 5.6, "DD-PBE0": 5.5, "HISS": 4.1, "HSE06, relaxed": 5.6}, "standard_deviation": {"r²SCAN": 2.0, "HSE06": 1.8, "DD-PBE0": 1.8, "HISS": 1.9, "HSE06, relaxed": 1.8}}, "the barrier of the lowest hop found at charge +1 (H moves among the metals), in eV": {"sites": 8, "mean": {"r²SCAN": 1.91, "HSE06": 1.94, "DD-PBE0": 1.94, "HISS": 2.08, "HSE06, relaxed": 1.95}, "standard_deviation": {"r²SCAN": 0.4, "HSE06": 0.43, "DD-PBE0": 0.43, "HISS": 0.52, "HSE06, relaxed": 0.43}, "least": {"r²SCAN": 1.05, "HSE06": 0.97, "DD-PBE0": 0.97, "HISS": 1.02, "HSE06, relaxed": 0.97}, "most": {"r²SCAN": 2.4, "HSE06": 2.39, "DD-PBE0": 2.41, "HISS": 2.8, "HSE06, relaxed": 2.39}, "note": "In r²SCAN the defect would probably ionise first at 1 of them."}, "log10 of the rate per second of the lowest hop found at charge +1 (H moves among the metals), at 100 °C": {"sites": 8, "mean": {"r²SCAN": -12.4, "HSE06": -12.8, "DD-PBE0": -12.9, "HISS": -14.7, "HSE06, relaxed": -12.9}, "standard_deviation": {"r²SCAN": 5.5, "HSE06": 5.6, "DD-PBE0": 5.6, "HISS": 6.5, "HSE06, relaxed": 5.7}}, "log10 of the rate per second of the lowest hop found at charge +1 (H moves among the metals), at 250 °C": {"sites": 8, "mean": {"r²SCAN": -5.1, "HSE06": -5.4, "DD-PBE0": -5.4, "HISS": -6.7, "HSE06, relaxed": -5.4}, "standard_deviation": {"r²SCAN": 4.0, "HSE06": 4.0, "DD-PBE0": 4.0, "HISS": 4.6, "HSE06, relaxed": 4.1}}, "log10 of the rate per second of the lowest hop found at charge +1 (H moves among the metals), at 400 °C": {"sites": 8, "mean": {"r²SCAN": -1.0, "HSE06": -1.2, "DD-PBE0": -1.3, "HISS": -2.3, "HSE06, relaxed": -1.3}, "standard_deviation": {"r²SCAN": 3.1, "HSE06": 3.1, "DD-PBE0": 3.1, "HISS": 3.5, "HSE06, relaxed": 3.2}}}